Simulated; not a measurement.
{"formula": "Ti2FeRh5B2", "space_group": "P4/mbm", "property": "orbital make-up of the electronic states", "method": {"name": "r²SCAN, with Löwdin's projections of the states", "program": "our DFT code", "known_error": "In our tests on 61 crystals, our DFT code and VASP agreed within 0.05 eV on a centre and 1 point on a share nine times in ten, but another choice of orbitals often changes a share by 10 to 60% of itself, and typically moves a centre by 0.1 eV, or by 0.3 for an early metal's d and 0.7 for a metal's p."}, "notes": ["Our DFT code projects the states on free atoms' orbitals, made orthogonal by Löwdin's method, and our own script averages over energy, so counts and shares are approximate.", "The remaining notes are on the crystal's structure and ground state.", "r²SCAN puts the magnetic metals Cr, Fe and Co too low in energy beside many of their compounds, so one that has been made can seem unstable, most of all where that element is among its competing phases.", "r²SCAN can give a metal moments that are too large, or that the real one lacks, and can choose the wrong order."], "structure": {"cell": {"a": 9.123, "c": 3.013}, "sites": [["Ti", "4g", 0.176, 0.676, 0], ["Fe", "2a", 0, 0, 0], ["Rh", "2c", 0, 0.5, 0.5], ["Rh", "8j", 0.0718, 0.2153, 0.5], ["B", "4g", 0.3747, 0.8747, 0]], "relaxed_in": "r²SCAN", "starting_structure": "a calculated one from the Materials Project"}, "values": {"filled_shells": null, "shares_at_the_fermi_level_percent": null}, "ground_state": {"method": "r²SCAN", "program": "our DFT code", "energy_above_hull_meV_per_atom": 63, "magnetic_order": "ferromagnetic"}, "notes_on_the_results": {"notes": ["A run for this analysis departs from the ground state's: a moment differs by 0.30 μB. So one of the two isn't converged, or they are in different states. For that reason its figures, which follow, don't count as the crystal's values. Filled states per atom, of the shells that this analysis covers, with their centre, and in brackets their mean energies around the 10% and the 90% mark: Ti 3d, 2.7 electrons at −2.64 eV (−5.50 to −0.36); Fe 3d, 6.4 electrons at −3.88 eV (−5.68 to −1.32); Rh 4d, 8.2 electrons at −3.73 eV (−6.18 to −1.65); B 2p, 2.5 electrons at −5.02 eV (−6.98 to −1.62). Energies are from the Fermi level, and states are counted down to −12 eV, or −17 for Ti 3d and B 2p. A shell may have gaps between its marks, and a little weight in a distant band can pull either one far out.", "A run for this analysis departs from the ground state's: a moment differs by 0.30 μB. So one of the two isn't converged, or they are in different states. For that reason its figures, which follow, don't count as the crystal's values. States at the Fermi level, per eV and per atom of each element: Ti 3d 0.991, Fe 3d 0.793, Rh 4d 0.397 and B 2p 0.105. So the states there are 38% Ti 3d, 15% Fe 3d, 38% Rh 4d, 4% B 2p and 5% in other orbitals. All the states, of both spins, per eV and atom: 0.521 at the Fermi level. Below it they average 0.496 over 0.3 eV and 0.442 over 1.5 eV, and above it 0.892 and 1.087. Within 1.5 eV of the Fermi level, and averaged over about 0.1 eV, that density is highest (1.42) at +0.65 eV. It is lowest (0.27) at −0.55 eV."]}, "run_times": {"this_property": ["Our DFT code, r²SCAN single point with density of states, 2 runs (20 atoms, 1,408-point k-mesh for the density of states, spin-polarised): 76 s (192 k-points) and 3.7 min (648 k-points) on 16 vCPUs (AMD EPYC)."]}}